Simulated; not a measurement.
{"formula": "PdCu3", "space_group": "Pm-3m", "property": "relaxed structure and ground state", "method": {"name": "PBE", "program": "VASP 6.6.1", "in_general": "The crystal is relaxed with density functional theory in VASP, a plane-wave PAW code, using PBE, a GGA functional, with spin. DFT starts from a learned potential's guess (PET-MAD or PET-OMat) where that lies near the starting structure, and from the starting structure too where the guess goes far. A few collinear magnetic orders are tried wherever a moment survives, and the relaxation keeps the starting symmetry unless such an order lowers it. All this is at 0 K, for perfectly ordered crystals, without zero-point energy, spin–orbit coupling, a Hubbard U or long-range dispersion forces. VASP gives the energies, forces and stresses, and our own optimiser moves the atoms and the cell, with the stress corrected for the finite cutoff."}, "structure": {"cell": {"a": 3.721}, "sites": [["Pd", "1a", 0, 0, 0], ["Cu", "3c", 0, 0.5, 0.5]], "relaxed_in": "PBE", "starting_structure": "a measured one from the Crystallography Open Database", "before_relaxation": {"space_group": "Pm-3m", "cell": {"a": 3.69}, "sites": [["Pd", "1a", 0, 0, 0], ["Cu", "3c", 0, 0.5, 0.5]]}}, "values": {"volume_Å3_per_atom": 12.88, "density_g_per_cm3": 9.58, "formation_energy_eV_per_atom": -0.102, "band_gap_eV": 0.0, "magnetic_order": "none"}, "measured": ["Measured at an unlisted temperature: a = 3.690 Å (Wyckoff, The Structure of Crystals, second edition, 1931; COD 5910109). Cells that old were often given in kX units, and so may be 0.2% too short. The relaxed volume is 2.5% larger."], "notes_on_the_results": {"notes": ["Relaxed PdCu₃: space group Pm-3m, 4 atoms in the primitive cell, 12.88 Å³ per atom, 9.58 g/cm³", "Neighbours: Pd has 12 Cu at 2.63 Å [cuboctahedron]. Cu has 4 Pd at 2.63 Å and 8 Cu at 2.63 Å [cuboctahedron]. The shortest Pd–Pd distance is 3.72 Å.", "Formation energy: −0.102 eV per atom, from fcc Pd (space group Fm-3m, ferromagnetic in PBE, unlike the real metal) and fcc Cu (space group Fm-3m).", "Magnetism: no moments. No lower state came from starting with parallel spins.", "Band gap (PBE): none, so it is a metal. The density of states at the Fermi level, averaged over about 0.1 eV, is 0.41 per eV per atom."]}, "run_times": {"this_calculation": ["VASP, PBE single point, 3 runs (4 atoms, light settings): from 10 s (500 k-points) to 14 s (5×5×5 k-mesh, spin-polarised) on 16 vCPUs, summing to 37 s.", "The learned potential PET-OMat, finite-difference Hessian to precondition DFT's relaxation, 2 runs (4 atoms): 5 to 6 s each on 4 vCPUs (AMD EPYC).", "VASP, PBE relaxation, 2 runs (4 atoms, 2 steps): 14 s (500 k-points) and 22 s (2,000 k-points) on 16 vCPUs (Intel Xeon).", "VASP, PBE single point with band energies (4 atoms, 864 k-points, bands at 85 k-points): 23 s on 16 vCPUs (AMD EPYC).", "Together these used 26 vCPU-minutes."]}}